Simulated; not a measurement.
{"formula": "LiMgAlH6", "space_group": "P321", "property": "infrared spectrum", "method": {"name": "r²SCAN, from the harmonic vibrations at Γ and the Born charges", "program": "dft", "known_error": "In our tests of r²SCAN on 200 measured infrared and Raman lines of 41 crystals, half of the frequencies were within 1.6% and nine in ten within 7%, soft ones worst, but no intensity was compared with a measurement."}, "notes": ["By symmetry, the optical modes are 12A1, seen in Raman spectra alone; 14A2, seen in infrared spectra alone; and 26E, seen in both Raman and infrared spectra.", "Only a few kinds of bond are examined in naming a mode's motion, so it may also stretch others.", "The lines are at their harmonic, transverse frequencies. Stability away from Γ wasn't calculated. Intensities are areas, averaged over directions and for a mole of the formula as it's written. A relative one has the largest as 100, and is null where symmetry forbids the line. Brackets give the direction of the field that is absorbed. Only the main shares of the kinetic energy are given.", "The remaining notes are on the crystal's structure and ground state.", "The gap in r²SCAN is typically 20 to 30% too narrow, by our tests."], "caution": "Some of these results are doubtful; see the notes after them.", "structure": {"cell": {"a": 7.949, "c": 4.348}, "sites": [["Li", "3e", 0.2955, 0, 0], ["Mg", "3f", 0.6374, 0, 0.5], ["Al", "1b", 0, 0, 0.5], ["Al", "2d", "1/3", "2/3", 0.0034], ["H", "6g", 0.0941, 0.8852, 0.2812], ["H", "6g", 0.127, 0.5461, 0.2294], ["H", "6g", 0.2222, 0.7625, 0.7789]], "relaxed_in": "r²SCAN", "starting_structure": "a calculated one from the Materials Project"}, "values": {"infrared_active_lines": 40, "strongest_line_cm-1": 736, "its_intensity_km_per_mol": 2998, "total_intensity_km_per_mol": 16306, "highest_polar_longitudinal_frequency_cm-1": 1708, "lines": [{"frequency_cm-1": 163, "symmetry": "A2 (∥ c)", "relative_intensity": 0, "raman_active": false, "kinetic_energy": "Al 78%", "motion": "shifts AlH₆ groups"}, {"frequency_cm-1": 167, "symmetry": "E (⊥ c)", "relative_intensity": 0, "raman_active": true, "kinetic_energy": "Mg 67%, Al 30%"}, {"frequency_cm-1": 196, "symmetry": "E (⊥ c)", "relative_intensity": 0, "raman_active": true, "kinetic_energy": "Al 36%, Mg 31%, Li 28%"}, {"frequency_cm-1": 197, "symmetry": "A1", "relative_intensity": null, "raman_active": true, "kinetic_energy": "Al 79%", "motion": "shifts AlH₆ groups"}, {"frequency_cm-1": 200, "symmetry": "A2 (∥ c)", "relative_intensity": 0, "raman_active": false, "kinetic_energy": "Mg 84%"}, {"frequency_cm-1": 209, "symmetry": "E (⊥ c)", "relative_intensity": 0, "raman_active": true, "kinetic_energy": "Mg 66%, Al 24%"}, {"frequency_cm-1": 220, "symmetry": "A1", "relative_intensity": null, "raman_active": true, "kinetic_energy": "Mg 63%, Li 26%"}, {"frequency_cm-1": 254, "symmetry": "A2 (∥ c)", "relative_intensity": 6, "raman_active": false, "kinetic_energy": "Al 44%, Mg 30%, Li 19%"}, {"frequency_cm-1": 262, "symmetry": "E (⊥ c)", "relative_intensity": 2, "raman_active": true, "kinetic_energy": "Mg 44%, Al 36%"}, {"frequency_cm-1": 283, "symmetry": "E (⊥ c)", "relative_intensity": 0, "raman_active": true, "kinetic_energy": "Li 88%"}, {"frequency_cm-1": 304, "symmetry": "A2 (∥ c)", "relative_intensity": 0, "raman_active": false, "kinetic_energy": "Li 60%, Mg 20%"}, {"frequency_cm-1": 329, "symmetry": "E (⊥ c)", "relative_intensity": 0, "raman_active": true, "kinetic_energy": "Al 38%, Li 33%, Mg 23%"}, {"frequency_cm-1": 345, "symmetry": "E (⊥ c)", "relative_intensity": 12, "raman_active": true, "kinetic_energy": "Al 39%, Li 35%, Mg 18%"}, {"frequency_cm-1": 355, "symmetry": "A1", "relative_intensity": null, "raman_active": true, "kinetic_energy": "Li 72%, Mg 25%"}, {"frequency_cm-1": 379, "symmetry": "E (⊥ c)", "relative_intensity": 2, "raman_active": true, "kinetic_energy": "Li 74%, Al 19%"}, {"frequency_cm-1": 379, "symmetry": "A2 (∥ c)", "relative_intensity": 1, "raman_active": false, "kinetic_energy": "Li 83%"}, {"frequency_cm-1": 522, "symmetry": "E (⊥ c)", "relative_intensity": 0, "raman_active": true, "kinetic_energy": "H 92%", "motion": "turns AlH₆ groups"}, {"frequency_cm-1": 572, "symmetry": "E (⊥ c)", "relative_intensity": 2, "raman_active": true, "kinetic_energy": "H 96%", "motion": "turns AlH₆ groups"}, {"frequency_cm-1": 600, "symmetry": "A2 (∥ c)", "relative_intensity": 4, "raman_active": false, "kinetic_energy": "H 85%", "motion": "turns AlH₆ groups"}, {"frequency_cm-1": 601, "symmetry": "E (⊥ c)", "relative_intensity": 12, "raman_active": true, "kinetic_energy": "H 95%", "motion": "turns AlH₆ groups"}, {"frequency_cm-1": 601, "symmetry": "A1", "relative_intensity": null, "raman_active": true, "kinetic_energy": "H 87%", "motion": "turns AlH₆ groups"}, {"frequency_cm-1": 656, "symmetry": "A2 (∥ c)", "relative_intensity": 41, "raman_active": false, "kinetic_energy": "H 86%", "motion": "bends AlH₆ groups"}, {"frequency_cm-1": 736, "symmetry": "E (⊥ c)", "relative_intensity": 100, "raman_active": true, "kinetic_energy": "H 95%", "motion": "bends AlH₆ groups"}, {"frequency_cm-1": 769, "symmetry": "E (⊥ c)", "relative_intensity": 7, "raman_active": true, "kinetic_energy": "H 98%", "motion": "bends AlH₆ groups"}, {"frequency_cm-1": 789, "symmetry": "A1", "relative_intensity": null, "raman_active": true, "kinetic_energy": "H 99%", "motion": "bends AlH₆ groups"}, {"frequency_cm-1": 826, "symmetry": "E (⊥ c)", "relative_intensity": 8, "raman_active": true, "kinetic_energy": "H 98%", "motion": "bends AlH₆ groups"}, {"frequency_cm-1": 844, "symmetry": "A2 (∥ c)", "relative_intensity": 2, "raman_active": false, "kinetic_energy": "H 99%", "motion": "bends AlH₆ groups"}, {"frequency_cm-1": 880, "symmetry": "A1", "relative_intensity": null, "raman_active": true, "kinetic_energy": "H 98%", "motion": "bends AlH₆ groups"}, {"frequency_cm-1": 905, "symmetry": "A1", "relative_intensity": null, "raman_active": true, "kinetic_energy": "H 99%", "motion": "bends AlH₆ groups"}, {"frequency_cm-1": 909, "symmetry": "A2 (∥ c)", "relative_intensity": 26, "raman_active": false, "kinetic_energy": "H 98%"}, {"frequency_cm-1": 974, "symmetry": "E (⊥ c)", "relative_intensity": 88, "raman_active": true, "kinetic_energy": "H 97%", "motion": "bends AlH₆ groups"}, {"frequency_cm-1": 1019, "symmetry": "E (⊥ c)", "relative_intensity": 1, "raman_active": true, "kinetic_energy": "H 99%", "motion": "bends AlH₆ groups"}, {"frequency_cm-1": 1059, "symmetry": "A2 (∥ c)", "relative_intensity": 23, "raman_active": false, "kinetic_energy": "H 97%", "motion": "bends AlH₆ groups"}, {"frequency_cm-1": 1062, "symmetry": "E (⊥ c)", "relative_intensity": 29, "raman_active": true, "kinetic_energy": "H 98%", "motion": "bends AlH₆ groups"}, {"frequency_cm-1": 1064, "symmetry": "E (⊥ c)", "relative_intensity": 0, "raman_active": true, "kinetic_energy": "H 97%", "motion": "bends AlH₆ groups"}, {"frequency_cm-1": 1098, "symmetry": "A2 (∥ c)", "relative_intensity": 0, "raman_active": false, "kinetic_energy": "H 99%", "motion": "bends AlH₆ groups"}, {"frequency_cm-1": 1121, "symmetry": "A1", "relative_intensity": null, "raman_active": true, "kinetic_energy": "H 100%", "motion": "bends AlH₆ groups"}, {"frequency_cm-1": 1158, "symmetry": "E (⊥ c)", "relative_intensity": 7, "raman_active": true, "kinetic_energy": "H 97%", "motion": "bends AlH₆ groups"}, {"frequency_cm-1": 1210, "symmetry": "E (⊥ c)", "relative_intensity": 19, "raman_active": true, "kinetic_energy": "H 98%", "motion": "bends AlH₆ groups"}, {"frequency_cm-1": 1315, "symmetry": "A1", "relative_intensity": null, "raman_active": true, "kinetic_energy": "H 99%", "motion": "bends AlH₆ groups"}, {"frequency_cm-1": 1361, "symmetry": "E (⊥ c)", "relative_intensity": 30, "raman_active": true, "kinetic_energy": "H 99%", "motion": "stretches Al–H antisymmetrically"}, {"frequency_cm-1": 1373, "symmetry": "E (⊥ c)", "relative_intensity": 4, "raman_active": true, "kinetic_energy": "H 100%", "motion": "stretches Al–H antisymmetrically"}, {"frequency_cm-1": 1423, "symmetry": "A2 (∥ c)", "relative_intensity": 30, "raman_active": false, "kinetic_energy": "H 98%", "motion": "stretches Al–H antisymmetrically"}, {"frequency_cm-1": 1445, "symmetry": "E (⊥ c)", "relative_intensity": 0, "raman_active": true, "kinetic_energy": "H 99%", "motion": "stretches Al–H antisymmetrically"}, {"frequency_cm-1": 1458, "symmetry": "A1", "relative_intensity": null, "raman_active": true, "kinetic_energy": "H 98%", "motion": "stretches Al–H antisymmetrically"}, {"frequency_cm-1": 1465, "symmetry": "A2 (∥ c)", "relative_intensity": 34, "raman_active": false, "kinetic_energy": "H 98%", "motion": "stretches Al–H antisymmetrically"}, {"frequency_cm-1": 1515, "symmetry": "E (⊥ c)", "relative_intensity": 47, "raman_active": true, "kinetic_energy": "H 99%", "motion": "stretches Al–H antisymmetrically"}, {"frequency_cm-1": 1543, "symmetry": "E (⊥ c)", "relative_intensity": 3, "raman_active": true, "kinetic_energy": "H 98%", "motion": "stretches Al–H antisymmetrically"}, {"frequency_cm-1": 1591, "symmetry": "E (⊥ c)", "relative_intensity": 0, "raman_active": true, "kinetic_energy": "H 98%", "motion": "stretches Al–H antisymmetrically"}, {"frequency_cm-1": 1666, "symmetry": "A1", "relative_intensity": null, "raman_active": true, "kinetic_energy": "H 100%", "motion": "stretches Al–H symmetrically"}, {"frequency_cm-1": 1708, "symmetry": "A2 (∥ c)", "relative_intensity": 0, "raman_active": false, "kinetic_energy": "H 99%", "motion": "stretches Al–H symmetrically"}, {"frequency_cm-1": 1720, "symmetry": "A1", "relative_intensity": null, "raman_active": true, "kinetic_energy": "H 100%", "motion": "stretches Al–H symmetrically"}]}, "ground_state": {"method": "r²SCAN", "program": "dft", "energy_above_hull_meV_per_atom": 0, "magnetic_order": "none"}, "notes_on_the_results": {"notes": ["The second strongest line, at 974 cm⁻¹, is 88% as strong as the strongest, so a small error could make them change places.", "The Born charges, as means over directions and each element's atoms, are 1.03 for Li, 2.04 for Mg, 2.26 for Al and −0.89 for H. A line's dipole needn't follow from the mean Born charges, since their principal values run from −1.26 to −0.62 for H."]}, "run_times": {"this_property": ["r²SCAN DFPT Γ-point phonons, permittivity and Born charges with their ground state (27 atoms, 36 k-points, further k-points of its own for the field's response): 27 s on 16 vCPUs (AMD EPYC)."]}}